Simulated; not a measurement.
{"formula": "ScCo2", "space_group": "Fd-3m", "property": "relaxed structure and ground state", "method": {"name": "r²SCAN+D4", "program": "dft", "in_general": "The crystal is relaxed with density functional theory in a plane-wave PAW code, using r²SCAN+D4, with spin. That is r²SCAN, a meta-GGA functional, with the D4 correction for dispersion forces. DFT starts from a learned potential's guess (PET-MAD or PET-OMat) where that lies near the starting structure, and from the starting structure too where the guess goes far. A few collinear magnetic orders are tried wherever a moment survives, and the relaxation keeps the starting symmetry unless such an order lowers it. All this is at 0 K, for perfectly ordered crystals, without zero-point energy, spin–orbit coupling or a Hubbard U. D4 adds an attraction between pairs of atoms, whose strength goes by their elements, their numbers of neighbours and their estimated charges, and a term for triples. For many elements the pairs' strength can change abruptly with the number of neighbours, which put steps of up to 40 meV per atom in the energies of their measured crystals as we scaled the cells. Such steps turned up with Be, Na, Mg, K, Ca, Cr, Mn, Fe, Co, Ni, Rb, Sr, Tc, Ru, Pd, In, Sn, Cs, Ba, Eu, Re, Os, Tl and Pb, though seldom with some of them. Smaller ones, of up to about 7 meV per atom, also turned up with some of the other elements, most often Mo and W.", "caveats": ["In our tests, without D4, r²SCAN made most magnetic metals' net moments too large, a few by over half. A weak moment can be several times too large, and even a large one may not be real.", "r²SCAN puts the magnetic metals Cr, Fe and Co too low in energy beside many of their compounds, so one that has been made can seem unstable, most of all where that element is among its competing phases. In our tests, the formation energies of CoSb, Co₂P, Zr₂Co, HfCo₂, FeGe, FeSi and Cr₃Si lay about 0.1 to 0.2 eV per atom above measured ones, but those of Pt's alloys with Cr or Fe (CrPt₃, FePt, FePt₃ and Fe₃Pt) lay about as far below."]}, "notes": ["r²SCAN puts the magnetic metals Cr, Fe and Co too low in energy beside many of their compounds, so one that has been made can seem unstable, most of all where that element is among its competing phases. In our tests, the formation energies of CoSb, Co₂P, Zr₂Co, HfCo₂, FeGe, FeSi and Cr₃Si lay about 0.1 to 0.2 eV per atom above measured ones, but those of Pt's alloys with Cr or Fe (CrPt₃, FePt, FePt₃ and Fe₃Pt) lay about as far below.", "In our tests, without D4, r²SCAN made most magnetic metals' net moments too large, a few by over half. A weak moment can be several times too large, and even a large one may not be real.", "The dispersion term of r²SCAN+D4 can change abruptly with an atom's number of neighbours. As we scaled measured crystals' cells, this put steps of up to 9 meV per atom in the energies of some with Co. We didn't check this crystal or its elements' references for such a step. One could make its cell and energy wrong."], "structure": {"origin_choice": 2, "cell": {"a": 6.874}, "sites": [["Sc", "8a", 0.125, 0.125, 0.125], ["Co", "16d", 0.5, 0.5, 0.5]], "relaxed_in": "r²SCAN+D4", "starting_structure": "a measured one from the Crystallography Open Database", "before_relaxation": {"space_group": "Fd-3m", "origin_choice": 2, "cell": {"a": 6.89}, "sites": [["Sc", "8a", 0.125, 0.125, 0.125], ["Co", "16d", 0.5, 0.5, 0.5]]}}, "values": {"volume_Å3_per_atom": 13.54, "density_g_per_cm3": 6.66, "formation_energy_eV_per_atom": -0.277, "band_gap_eV": 0.0, "magnetic_order": "ferromagnetic", "net_spin_moment_μB_per_formula_unit": 2.07, "largest_atomic_spin_moment_μB": 1.51}, "measured": ["Measured at an unlisted temperature: a = 6.890 Å (Voprosy Teorii i Primeneniya Redkozem Metal., Akad. Nauk SSSR 1983, 153, 1964; COD 1524430). The relaxed volume is 0.7% smaller."], "notes_on_the_results": {"notes": ["Relaxed ScCo₂: space group Fd-3m, 6 atoms in the primitive cell, 13.54 Å³ per atom, 6.66 g/cm³", "Neighbours: Sc has 12 Co at 2.85 Å and 4 Sc at 2.98 Å. Co has 6 Co at 2.43 Å and 6 Sc at 2.85 Å [icosahedron].", "Formation energy: −0.277 eV per atom, from hcp Sc (space group P6_3/mmc, ferromagnetic in r²SCAN+D4, unlike the real metal; the moments lower it by about 40 meV per atom) and ferromagnetic fcc Co (space group Fm-3m; r²SCAN+D4 puts this form 26 meV per atom lower than hcp Co).", "Magnetism: ferromagnetic, with a net moment of 2.07 μB per formula unit (μ₀M = 0.595 T). The moments within atomic spheres, whose radii are about 0.4 of each atom's shortest bond and so grow with it, are Sc −0.42, Co 1.51 μB. The opposed moments on Sc are too small to count in the order's name, and over 0.5 μB they would make it ferrimagnetic.", "This is the lowest state found from seven collinear starts. On the structure relaxed from parallel spins, rougher runs with fewer k-points give the states these energies in meV per Co, by the share of Co–Co pairs that are opposed: parallel, 0; 1/4 at 2.43 Å and half at 4.21 Å, +90; 1/3 at 2.43 Å and 2/3 at 4.21 Å, +123; 2/3 at 2.43 Å and 2/3 at 4.21 Å (1.0 μB on Co), +177. With each relaxed and with the full k-points, the best other state lies 72 meV per Co higher. The list leaves out further states, from +214 up.", "Band gap (r²SCAN+D4): none, so it is a metal. The density of states at the Fermi level, averaged over about 0.1 eV, is 0.95 per eV per atom. Its spin polarisation is 61%, in favour of the minority spin."]}, "run_times": {"this_calculation": ["r²SCAN+D4 single point, 2 runs (6 atoms, spin-polarised): 5 s (5×5×5 k-mesh) and 5 s (7×7×7 k-mesh, light settings) on 4 vCPUs (Intel Xeon).", "r²SCAN+D4 relaxation (6 atoms, 8×8×8 k-mesh, spin-polarised, 5 steps): 9 s on 4 vCPUs (Intel Xeon).", "r²SCAN+D4 relaxation, 3 runs (spin-polarised): from 6 s (6 atoms, 8×8×8 k-mesh, 2 steps) to 25 s (12 atoms, 256 k-points, 7 steps) on 16 vCPUs, summing to 46 s.", "r²SCAN+D4 single point, 9 runs: from 4 s (6 atoms, 7×7×7 k-mesh, light settings) to 25 s (12 atoms, 256 k-points, spin-polarised, light settings) on 4 vCPUs (Intel Xeon), summing to 1.7 min.", "r²SCAN+D4 single point (12 atoms, 578 k-points, spin-polarised): 41 s on 16 vCPUs (AMD EPYC).", "r²SCAN+D4 single point with band energies (6 atoms, 10×10×10 k-mesh, bands at 108 k-points, spin-polarised): 22 s on 4 vCPUs (Intel Xeon).", "Together these used 33 vCPU-minutes."]}}